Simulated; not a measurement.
{"property": "adsorption energy", "adsorbate": "PhSH", "adsorbate_name": "benzenethiol", "adsorbate_formula": "C6H6S", "surface": "W(110), with half a layer of O in threefold hollows (2×1)", "series": ["Adsorption of H2S and the thiols, RSH, on W(110), with half a layer of O in threefold hollows (2×1), changing the group R", "Adsorption of substituted benzenes on W(110), with half a layer of O in threefold hollows (2×1), changing the substituent", "Adsorption of PhSH on metals with adsorbed O, changing the metal, with its usual cover of O"], "definition": "The energy of the slab with one adsorbate, less those of the relaxed clean slab and the free adsorbate, so that a negative one means binding. It has no zero-point, thermal or spin–orbit term.", "method": "Plane-wave PAW DFT, with a dipole correction and Gaussian smearing of 0.2 eV, extrapolated to none. r²SCAN+rVV10 relaxed the slabs at a cutoff of 570 eV with a Γ-centred 3×3 mesh. rev-vdW-DF2 and vdW-DF2 each relaxed the lowest structure and its references again, with no search of its own (so a looser form may be lower in it) and with the slab scaled to its own lattice, at 510 eV (570 for vdW-DF2). The free adsorbate is in a box, at Γ with 0.01 eV of smearing, relaxed from a conformer that the learned potential OrbMol chose. The DFT code's cutoffs are the middle of a smooth edge, and its single points have its search for lower electronic states. The slab's runs have no spin.", "slab": "The slab was cut from the bulk crystal, with 4 atomic layers. The lowest 2 are held at the bulk's places. Its cell has 64 W and 8 O, and one adsorbate on one side, which is 0.88 per nm².", "search": "The learned potential PET-MAD with D3 and another learned potential proposed poses from 240 starts and 64 further moves. DFT took a few steps in 10 trials, and went on to relax 4. The search was for the whole molecule, and didn't look for its reactions, whose products may lie much lower. Starts were put in contact, so a barrier may lie between the gas and a structure here.", "known_errors": "This sort of face wasn't checked against measurements. On others r²SCAN+rVV10 mostly bound small adsorbates too strongly, with mean errors of 23% for atoms, radicals and CO on bare metals, 31% for other molecules there and 41% on bare conducting compounds. Against the RPA on its own structures, on Cu, Ru, Mo and TiN, r²SCAN+rVV10 bound molecules more strongly by 0.42 eV on average (44%, in 38 cases), and atoms and radicals by 0.45 eV (12%, in 17). rev-vdW-DF2 did so by 21% and 13%. In 70 random cases, two searches that were at least as thorough as this one differed by over 0.05 eV in five (by up to 1.2 eV, or about 50%), and in a sixth only one of them found a minimum with the molecule whole. So a lower structure is missed in a few per cent or more. In 25 cases, 1.3 to 2 times the area moved the energy by 0.02 eV on average (1%), and 0.19 at most. On ten metallic faces two more held layers moved CO's and O's energies by 0.06 eV on average (2%), and by 0.13 at most.", "adsorption_energy_eV": {"r²SCAN+rVV10": -1.33, "rev-vdW-DF2": -1.18, "vdW-DF2": -0.86}, "agreement": "The 3 functionals agree on the sign. They span 0.47 eV, or 35% of r²SCAN+rVV10's value.", "log10_of_the_desorption_rate_per_s": {"about": "Only an estimate, which takes the binding energy for the barrier. Its prefactor of 1e16 per second is assumed, and could be off by two or three powers of ten. Each 0.1 eV of error in the energy is about another, and r²SCAN+rVV10 mostly binds too strongly, so the true rate is probably higher, and may lie outside the range. A reaction may come first.", "150 °C": {"r²SCAN+rVV10": 0, "range_over_the_functionals": [0, 6]}, "300 °C": {"r²SCAN+rVV10": 4, "range_over_the_functionals": [4, 8]}}, "in_r²SCAN+rVV10": {"geometry": {"about": "A bond here is a distance within 0.4 Å of the sum of two covalent radii, or 0.3 Å with H.", "binding": "Its S is bonded to 1 W of the surface.", "bonds_to_the_surface": {"adsorbate S (which had bonds to 1 C and 1 H) to surface W (which had 1 O among its neighbours)": {"ang": [2.62], "bond_index_ICOBI": [0.36]}}, "height_of_its_lowest_S_over_the_outermost_O_ang": 1.47, "its_most_changed_bonds_free_and_adsorbed_ang": {"S–C": [[1.762, 1.783]]}, "angles_free_and_adsorbed_deg": {"at its bonded S": [[96.8], [98.2]]}, "largest_move_in_the_slab_but_for_H_ang": {"O": 0.13}, "shortest_distance_to_its_periodic_images_ang": 6.34}, "parts_of_the_energy_eV": {"straining_the_slab": 0.18, "straining_the_adsorbate": 0.03, "between_its_periodic_images_without_the_slab": 0.0, "joining_the_two_in_those_shapes": -1.54}, "rVV10's_term_within_the_whole_eV": -0.62, "bader_charges_e": {"net_on_the_adsorbate's_atoms": 0.15, "at_its_closest_bonds_before_and_after": {"adsorbate S (which had bonds to 1 C and 1 H)": [0.1, 0.03], "surface W (which had 1 O among its neighbours)": [0.38, 0.47]}}, "dipole_of_the_free_adsorbate_debye": 1.03, "work_function_clean_and_covered_eV": [5.13, 4.23], "d_band_centre_of_the_clean_site_from_the_fermi_level_eV": {"W": -0.18}, "other_relaxed_structures": [{"binding": "Its S is bonded to 2 W of the surface.", "closest_bonds": ["adsorbate S (which had bonds to 1 C and 1 H) to surface W (which had 1 O among its neighbours), 2.44 Å", "adsorbate S (which had bonds to 1 C and 1 H) to surface W (which had 2 O among its neighbours), 2.50 Å"], "energy_from_the_same_zero_eV": -1.28}, {"binding": "Its S is bonded to 1 W of the surface.", "closest_bonds": ["adsorbate S (which had bonds to 1 C and 1 H) to surface W (which had 1 O among its neighbours), 2.63 Å"], "energy_from_the_same_zero_eV": -1.27}], "structure": {"about": "In Å, from the slab's nearest atom, with z along the outward normal.", "cell_ang": [[10.951, 0.0, 0.0], [-3.65, 10.325, 0.0], [0.0, 0.0, 29.0]], "adsorbate": ["S 3.45 -1.02 1.48", "C 3.31 0.63 2.15", "C 4.46 1.21 2.66", "C 4.42 2.53 3.10", "C 3.23 3.25 3.03", "C 2.08 2.65 2.55", "C 2.11 1.33 2.10", "H 2.17 -1.40 1.62", "H 5.39 0.65 2.69", "H 5.32 3.00 3.47", "H 3.21 4.29 3.35", "H 1.14 3.20 2.51", "H 1.20 0.86 1.75"], "nearest_atoms_of_the_slab": ["O 0.00 0.00 0.00", "O 0.92 -2.58 0.01", "W 4.01 -0.85 -1.08", "O 5.59 0.07 0.04", "W 1.39 -0.92 -1.17", "O 4.58 2.61 -0.02", "W 0.50 1.66 -1.15", "O -0.90 2.59 0.01", "W 2.32 -3.51 -1.15", "O 3.65 5.17 0.01", "W 3.13 1.78 -1.20", "O 6.39 -2.57 0.02", "W 4.95 -3.40 -1.19"]}}, "as_the_other_functionals_relaxed_it": {"rev-vdW-DF2": {"lattice_longer_by_percent": 0.3, "bond_from_its_S_to_W_ang": 2.63}, "vdW-DF2": {"lattice_longer_by_percent": 2.7, "bond_from_its_S_to_W_ang": 2.85}}, "orbital_levels_from_the_vacuum_eV": {"about": "An empty level within 1.2 eV of the vacuum is left out.", "r²SCAN+rVV10": {"free_adsorbate": {"highest_filled": -5.56}}}, "runs_below": "They are those on the slab with its adsorbate, and any that ran out of memory. The references' had like inputs, and are left out with their warnings. The first steps were stopped after six on purpose, which the DFT code can call a failure.", "run_times": ["relaxations with a learned potential, and not DFT (85 atoms): 34 s on one shared H100.", "search for poses with the learned potential PET-MAD-S 1.6.0 and D3 (85 atoms): 1,028 s on 16 vCPUs (AMD EPYC).", "r²SCAN+rVV10 first steps from several poses in the DFT code, 3 runs (85 atoms): 883 to 5,361 s each on 8 vCPUs (AMD EPYC, Intel Xeon).", "r²SCAN+rVV10 relaxation, 4 runs (85 atoms): 220 to 1,528 s each on 8 vCPUs (AMD EPYC, Intel Xeon).", "r²SCAN+rVV10 single point, 4 runs (85 atoms): 234 to 445 s each on 16 vCPUs (AMD EPYC, Intel Xeon).", "run in the DFT code that needed more memory, 2 runs: 208 to 581 s each on 8 vCPUs (Intel Xeon).", "rev-vdW-DF2 relaxation (85 atoms): 1,295 s on 8 vCPUs (Intel Xeon).", "rev-vdW-DF2 single point (85 atoms): 84 s on 16 vCPUs (AMD EPYC).", "vdW-DF2 relaxation (85 atoms): 1,187 s on 16 vCPUs (Intel Xeon).", "vdW-DF2 single point (85 atoms): 281 s on 16 vCPUs (Intel Xeon)."]}